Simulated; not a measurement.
{"formula": "CaP2O6", "space_group": "P2_1/c", "property": "surface energy and band edges", "of": {"face": "(0 0 1)", "termination": "O, with PO2 at 1.41 Å and O at 1.93 Å beneath it as cut"}, "method": {"name": "r²SCAN on a slab, with HSE06 for the band edges that are marked so", "program": "dft", "known_error": "In our tests on ten faces, ionisation energies were on average 0.4 eV off in HSE06 and 0.8 in r²SCAN, and up to 1.1 and 1.7 too low (MgO), and seven faces' affinities 0.3 and 0.4 eV off on average, and up to 0.9 and 1.2; the surface energy is untested."}, "notes": ["The band edges are the crystal's own, and leave out the face's states in the gap.", "The cut isn't flat, but goes round some atoms.", "The cut breaks 11.1 Ca–O (2.39 to 2.55 Å) bonds per nm², for the two new faces together.", "The slab is bare and stoichiometric. A learned potential (PET-OMat) chose its cut and starting positions, from which r²SCAN relaxed it, with its middle held. A reconstruction may have been missed.", "The remaining notes are on the crystal's structure and ground state.", "The gap in r²SCAN is typically 20 to 30% too narrow, by our tests."], "caution": "Some of these results are doubtful; see the notes after them.", "values": {"surface_energy_J_per_m2": 0.54, "ionisation_energy_eV": 9.81, "electron_affinity_eV": 3.44, "ionisation_energy_hse06_eV": 10.7, "electron_affinity_hse06_eV": 3.14, "gap_at_face_eV": 5.09, "filled_surface_states_above_valence_top_eV": 1.28, "tensile_surface_stress_averaged_over_directions_N_per_m": 0.5, "outer_atoms_move_out_from_slab_middle_A": {"O": -0.01}}, "structure": {"cell": {"a": 7.002, "b": 7.732, "c": 16.988, "beta": 90.39}, "sites": [["Ca", "4e", 0.0174, 0.1348, 0.3282], ["Ca", "4e", 0.4759, 0.6132, 0.1035], ["P", "4e", 0.1403, 0.1996, 0.537], ["P", "4e", 0.2187, 0.0085, 0.145], ["P", "4e", 0.2673, 0.7138, 0.9115], ["P", "4e", 0.3717, 0.5004, 0.3051], ["O", "4e", 0.0579, 0.0658, 0.1952], ["O", "4e", 0.0819, 0.7417, 0.9626], ["O", "4e", 0.1797, 0.0548, 0.5931], ["O", "4e", 0.1948, 0.1782, 0.4531], ["O", "4e", 0.2231, 0.676, 0.6187], ["O", "4e", 0.2334, 0.1234, 0.0669], ["O", "4e", 0.24, 0.5928, 0.8436], ["O", "4e", 0.2977, 0.5926, 0.3835], ["O", "4e", 0.2994, 0.5802, 0.2312], ["O", "4e", 0.3427, 0.1886, 0.8182], ["O", "4e", 0.4084, 0.0543, 0.1916], ["O", "4e", 0.4254, 0.661, 0.9662]], "relaxed_in": "r²SCAN", "starting_structure": "a measured one from the Crystallography Open Database", "slab": {"atoms": 144, "thickness_A": 34.0, "surface_cell": {"a": 7.0, "b": 7.73, "gamma": 90.0}}}, "ground_state": {"method": "r²SCAN", "program": "dft", "energy_above_hull_meV_per_atom": 0, "magnetic_order": "none"}, "notes_on_the_results": {"notes": ["The gap is wider than any in our tests, so the band edges may be off by more than in those."]}, "run_times": {"this_property": ["The learned potential PET-OMat, first guess at the structure, which DFT may not use (72 atoms): 13 s on 4 vCPUs (Intel Xeon).", "The learned potential PET-OMat, screening and relaxations of candidate slabs, 6 runs: from 10 s (at most 128 atoms) to 32 min (at most 200 atoms, 9 faces) on 16 vCPUs, summing to 51 min.", "r²SCAN relaxation in a fixed cell (72 atoms, 9 k-points, cell with vacuum, 7 steps): 5 s on one H100 GPU.", "r²SCAN relaxation in a fixed cell, 4 runs (cell with vacuum): from 96 s (144 atoms, 9 k-points, 8 steps) to 3.0 min (144 atoms, 3 k-points, 6 steps) on 16 vCPUs, summing to 9.1 min.", "r²SCAN single point, 3 runs (72 atoms): from 32 s (18 k-points) to 71 s (9 k-points, cell with vacuum) on 4 vCPUs (Intel Xeon 6975P-C), summing to 2.4 min.", "r²SCAN single point, 7 runs: from 12 s (72 atoms, 4 k-points, cell with vacuum) to 6.3 min (216 atoms, 6 k-points, cell with vacuum) on 16 vCPUs, summing to 9.8 min.", "r²SCAN single point with band energies, 4 runs: from 10 s (72 atoms, 9 k-points, bands at 1 k-point) to 7.0 min (216 atoms, 6 k-points, bands at 11 k-points, cell with vacuum) on 16 vCPUs, summing to 14 min.", "HSE06 single point with band energies (72 atoms, 9 k-points, bands at 2 k-points): 1.8 min on 32 vCPUs (Intel Xeon).", "HSE06 single point, 2 runs (cell with vacuum): 65 s (72 atoms, 4 k-points) and 3.1 min (144 atoms, 2 k-points) on 16 vCPUs (AMD EPYC).", "Together these used 25 vCPU-hours and 5 s of an H100.", "These runs were for 3 cuts of its faces together."]}}